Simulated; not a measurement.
{"formula": "CrRh2Ir5", "space_group": "I4/mmm", "property": "magnetic moments under pressure", "method": {"name": "r²SCAN, from cells of slightly less and more volume with the shape and atoms relaxed, at 0 K", "program": "dft", "known_error": "In our tests of r²SCAN on three strongly magnetic metals, the net moment's fall with pressure was within 12% of the measured one in two of them, but three times too small in YFe₂, and in 29 crystals whose d ln m/d ln V was 1 or more, another meta-GGA found no magnetic order in half, and typically differed by a factor of two in the rest."}, "notes": ["The values leave out spin–orbit coupling.", "The remaining notes are on the crystal's structure and ground state.", "r²SCAN puts the magnetic metals Cr, Fe and Co too low in energy beside many of their compounds, so one that has been made can seem unstable, most of all where that element is among its competing phases.", "r²SCAN can give a metal moments that are too large, or that the real one lacks, and can choose the wrong order."], "structure": {"cell": {"a": 3.809, "c": 15.294}, "sites": [["Cr", "2a", 0, 0, 0], ["Rh", "4e", 0, 0, 0.2513], ["Ir", "2b", 0, 0, 0.5], ["Ir", "8g", 0, 0.5, 0.1233]], "relaxed_in": "r²SCAN", "starting_structure": "a calculated one from the Alexandria database"}, "values": {"log_moment_slope_with_log_volume": 3.16, "hydrostatic_bulk_modulus_GPa": 316}, "ground_state": {"method": "r²SCAN", "program": "dft", "energy_above_hull_meV_per_atom": 11, "magnetic_order": "ferromagnetic"}, "notes_on_the_results": {"notes": ["With 2% less and more volume (steps of 0.02 in ln V), and the shape and atoms relaxed, in the same magnetic order, the pressure changes by +6.66 and −6.00 GPa, which is a bulk modulus of 316 GPa. Each 1% of volume changes a by 0.33% and c by 0.34%.", "The integral of the spin density's size, which is 0.50 μB per atom, changes by −6.20% when squeezed and by +6.45% when stretched, so d ln m/d ln V is 3.16. The net moment changes by +0.026 and −0.041 μB per formula unit."]}, "run_times": {"this_property": ["r²SCAN relaxation in a fixed cell, 5 runs (8 atoms, 800 k-points, spin-polarised): from 12 s (1 step) to 32 s (3 steps) on 16 vCPUs (AMD EPYC), summing to 97 s."]}}